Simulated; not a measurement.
{"formula": "GdCd4O(BO3)3", "space_group": "Cm", "property": "relaxed structure and ground state", "method": {"name": "r²SCAN", "program": "dft", "in_general": "The crystal is relaxed with density functional theory in a plane-wave PAW code, using r²SCAN, a meta-GGA functional, with spin. DFT starts from a learned potential's guess (PET-MAD or PET-OMat) where that lies near the starting structure, and from the starting structure too where the guess goes far. A few collinear magnetic orders are tried wherever a moment survives, and the relaxation keeps the starting symmetry unless such an order lowers it. All this is at 0 K, for perfectly ordered crystals, without zero-point energy, spin–orbit coupling, a Hubbard U or long-range dispersion forces."}, "structure": {"cell": {"a": 7.934, "b": 15.711, "c": 3.528, "beta": 100.12}, "sites": [["Gd", "2a", 0.0018, 0, -0.0058], ["Cd", "4b", 0.1435, 0.3874, 0.336], ["Cd", "4b", 0.2677, 0.1842, 0.6394], ["B", "2a", 0.3752, 0, 0.7082], ["B", "4b", 0.4579, 0.3036, 0.091], ["O", "2a", 0.2011, 0, 0.5849], ["O", "2a", 0.8224, 0, 0.4209], ["O", "4b", 0.0968, 0.1435, 0.0736], ["O", "4b", 0.298, 0.3255, 0.8963], ["O", "4b", 0.4614, 0.0764, 0.7691], ["O", "4b", 0.4797, 0.232, 0.3158]], "relaxed_in": "r²SCAN", "starting_structure": "a measured one from the Crystallography Open Database", "before_relaxation": {"space_group": "Cm", "cell": {"a": 7.992, "b": 15.777, "c": 3.494, "beta": 100.22}, "sites": [["Gd", "2a", 0, 0, 0], ["Cd", "4b", 0.1487, 0.3878, 0.3389], ["Cd", "4b", 0.2664, 0.1782, 0.6449], ["B", "2a", 0.3818, 0, 0.7086], ["B", "4b", 0.4558, 0.3014, 0.0906], ["O", "2a", 0.2108, 0, 0.5966], ["O", "2a", 0.8248, 0, 0.4146], ["O", "4b", 0.094, 0.1472, 0.0786], ["O", "4b", 0.2939, 0.3209, 0.8846], ["O", "4b", 0.4627, 0.0771, 0.7616], ["O", "4b", 0.4752, 0.2303, 0.2996]]}}, "values": {"volume_Å3_per_atom": 12.03, "density_g_per_cm3": 6.13, "formation_energy_eV_per_atom": -2.227, "cohesive_energy_eV_per_atom": 5.3, "band_gap_eV": 2.63, "least_direct_gap_eV": 2.72, "magnetic_order": "antiferromagnetic", "net_spin_moment_μB_per_formula_unit": 0.0, "largest_atomic_spin_moment_μB": 6.84}, "measured": ["Measured at an unlisted temperature: a = 7.992 Å, b = 15.777 Å, c = 3.494 Å and β = 100.22° (Zou et al., Journal of Materials Chemistry, 2012; COD 7208618). The relaxed volume is 0.1% smaller. In the measured cell, the relaxed fractional coordinates put every atom within 0.10 Å of its measured place."], "notes_on_the_results": {"notes": ["Relaxed GdCd₄O(BO₃)₃: space group Cm, 18 atoms in the primitive cell, 12.03 Å³ per atom, 6.13 g/cm³", "Neighbours: Gd has 6 O at 2.25 to 2.38 Å [GdO₆ octahedron, angles 75 to 104°; 2 more O at 3.17 Å]. Cd1 has 6 O at 2.25 to 2.35 Å [CdO₆ octahedron, angles 79 to 102°]. Cd2 has 7 O (5 at 2.28 to 2.39 and 2 at 2.71 to 2.77 Å) [1 more O at 2.94 Å]. B1 and B2 have 3 O at 1.37 to 1.39 Å. O1 has 1 B at 1.37 Å and 2 Gd at 2.32 and 2.38 Å. O2 has 2 Gd at 2.25 and 2.26 Å and 2 Cd at 2.25 Å. O3 has 1 B at 1.39 Å, 2 Cd at 2.30 and 2.31 Å and 1 Gd at 2.38 Å. O4 and O5 have 1 B at 1.38 Å and 3 Cd at 2.28 to 2.39 Å. O6 has 1 B at 1.37 Å and 4 Cd (2 at 2.28 to 2.32 and 2 at 2.71 to 2.77 Å). The shortest Cd–B distance is 2.74 Å, Cd–Cd 3.46 Å, Gd–Gd 3.53 Å and Gd–Cd 3.72 Å.", "Formation energy: −2.227 eV per atom, from ferromagnetic hcp Gd (space group P6_3/mmc), hcp Cd (space group P6_3/mmc), α-rhombohedral B (space group R-3m) and O₂ molecules.", "Magnetism: antiferromagnetic, with no net moment. Spins are opposed in all of the Gd–Gd pairs at 3.53 Å. The spins form alternating (001) layers, 3.5 Å apart. The moments within atomic spheres, whose radii are about 0.4 of each atom's shortest bond and so grow with it, are Gd ±6.84 μB.", "This is the lowest state found from seven collinear starts. On the structure relaxed from parallel spins, rougher runs with fewer k-points give the states these energies in meV per Gd, by the share of Gd–Gd pairs that are opposed: this order (all at 3.53 Å, none at 7.93 Å and none at 8.80 Å), −2.2; all at 3.53 Å, none at 7.93 Å and all at 8.80 Å, −2.2; all at 3.53 Å, all at 7.93 Å and half at 8.80 Å, −2.2; half at 3.53 Å, all at 7.93 Å and half at 8.80 Å, −1.1; parallel, 0. With the full k-points, and relaxed only where that promised a gain, this state lies 2.2 meV per Gd below parallel spins. Relaxing this order promised next to no gain, so its structure is the one to which the parallel start relaxed. The list leaves out further states, from 0.0 up.", "Band gap (r²SCAN): 2.63 eV, indirect. The least direct gap is 2.72 eV. That is in the zone of the magnetic cell, which is twice as large as the crystal's primitive cell and folds its bands."]}, "run_times": {"this_calculation": ["r²SCAN single point, 4 runs (18 atoms, spin-polarised): from 13 s (32 k-points, light settings) to 35 s (48 k-points, light settings) on 4 vCPUs (AMD EPYC), summing to 84 s.", "r²SCAN single point, 8 runs (spin-polarised): from 9 s (36 atoms, 16 k-points, light settings) to 53 s (72 atoms, 8 k-points, light settings) on 16 vCPUs, summing to 3.1 min.", "r²SCAN relaxation (18 atoms, 48 k-points, spin-polarised, 6 steps): 37 s on 16 vCPUs (AMD EPYC).", "r²SCAN single point with band energies, 3 runs (36 atoms, 96 k-points, spin-polarised): from 43 s (bands at 15 k-points) to 65 s (bands at 80 k-points) on 16 vCPUs, summing to 2.5 min.", "Together these used 1.8 vCPU-hours."]}}